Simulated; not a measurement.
{"defect": "interstitial H", "place": "0.4 Å into the amorphous Al₂O₃ from interface 1, the upper cation-terminated (001) face of In₀.₅Ga₀.₅As under Al₂O₃", "stack": "Al₂O₃ on cation-terminated In₀.₅Ga₀.₅As(001)", "series": ["interstitial H in a stack of Al₂O₃ on cation-terminated In₀.₅Ga₀.₅As(001), by its depth at interface 1, the upper cation-terminated (001) face of In₀.₅Ga₀.₅As under Al₂O₃"], "model": "The clean cell has 262 atoms and is 11.8 × 11.7 Å in the plane. It repeats 19 Å of In₀.₅Ga₀.₅As and 13 Å of amorphous Al₂O₃, with no vacuum. The cell is a periodic stack of 19 Å of In₀.₅Ga₀.₅As(001), at its own r²SCAN lattice in the plane, and 13 Å of amorphous Al₂O₃, of about 3.2 g/cm³. The alloy is ordered, with In and Ga in alternate planes that are normal to the interface. The channel's two faces have 19 In–O, 14 Ga–O and 2 Ga–H bonds. The film has just enough oxygen to close every shell. The learned potentials NEP89 and PET-MAD melted the film and cooled it over about 140 ps, with restraints that kept the faces' chosen bonds, the layers and a small dipole, and kept it from crystallising. It was chosen from several such quenches for a clean gap and a weak field in the channel, in r²SCAN. r²SCAN made and undid 12 defects in it, to let it settle, and relaxed its atoms and its period. A real interface has many local structures, and this is only one model. The disorder of so small a cell leaves a built-in field of about 0.5 V/nm in the film, in HSE06, which shifts its levels with depth.", "method": "Plane-wave PAW DFT in our DFT code, with waves that fade out about a cutoff of 510 eV and end at 561, the one k-point (¼, ¼, ¼) and 0.01 eV of Gaussian smearing. The meta-GGA r²SCAN and the screened hybrid HSE06 each relaxed all the atoms, at a fixed lattice. The learned potential PET-MAD, which knows no charge, relaxed 74 starts near this site and proposed 31 forms. Rough neutral single points, and then the relaxed states' orbitals, suggested which charges could be stable with the Fermi level between about -1.6 and 2.5 eV on HSE06's scale below. No charge past ±4 was tried, nor past ±2 in a cell that differs from the clean one only by an O atom or an added H. r²SCAN relaxed the likeliest forms, and some that were built by rule, with the charge +1, 0 or −1. In each charge that it held, it also relaxed any new form among the lowest two that another learned potential found from those forms and 32 or more distortions. That search had two rounds, whose starts and forms are counted together, repeats included. The second had more and other distortions, and handed up to twice as many forms to r²SCAN. HSE06 relaxed the lowest of them and further starts, with the charge +1, 0 or −1. Each charge's lowest state was then solved again, in every functional, with a free spin and a search for lower electronic states. A charge counts only if it stays at the defect. Its periodic images are removed by this study's own solution of Komsa and Pasquarello's model, with a Gaussian charge and a fitted dipole between layers of calculated permittivity, lined up at the far atoms. As a check, HSE06 relaxed each state again in a cell of twice the area, without that search. A layer's band edges are calculated apart, in the same functional on a k-mesh, and lined up by the potential at its inner atoms. They are the bulk material's, and lack a thin layer's confinement, though a monolayer's are those of the lone sheet. A crystal's have r²SCAN's shift from spin–orbit coupling, which nothing else has, and a glass's lie in the tails of its bands. No energy has vibrations or temperature.", "known_errors": "Against 10 measured levels of dangling bonds at Si and SiC under SiO₂, HSE06 was 0.58 eV off on average (28% of the gap). That failed our check, as it did no better between like cases than predicting no change. On Si its +1/0 levels were on average 0.31 eV too low (28%), and its 0/−1 levels 0.13 eV too high (12%). On SiC those of a C adatom over a second-layer C, which may not be the measured centre, were 2.01 eV too high (62%). Against 46 measured levels of main-group defects in bulk crystals, placed in the middle of such stacks' channels, HSE06 gave a value for 43, and was 0.13 eV off on average (7% of the gap). That missed our marks, but beat predicting no change between like cases. Against 24 measured levels of transition metals placed likewise, HSE06 was 0.18 eV off on average (13% of the gap). That passed our check. Against 9 measured levels in insulators, which are less surely assigned, HSE06 gave a value for 7, and was 0.54 eV off on average (8% of the insulator's calculated gap), mostly too low. That missed our marks, but beat predicting no change between like cases. Against 36 measured valence offsets at insulators, HSE06 was 0.73 eV off on average (36% of their size), mostly too low. That missed our marks, but beat predicting no change between like cases. HSE06's isotropic hyperfine couplings were a median of 22% from 9 measured ones. That missed our marks, but beat predicting no change between like cases. This stack's HSE06 barrier for holes from In₀.₅Ga₀.₅As into amorphous Al₂O₃, as a mean over its interfaces, is 0.50 eV (19%) under one laboratory's measurement. This stack's HSE06 barrier for electrons from the valence edge of In₀.₅Ga₀.₅As into amorphous Al₂O₃, as a mean over its interfaces, is 0.08 eV (2%) under the median of 2 laboratories' measurements. A 4×4 k-mesh moved r²SCAN's formation energies of seven defects by up to 0.03 eV (about 1%) in a stack on Si that is 12 Å wide, and a Si vacancy's by 0.18 eV (about 5%) in one of 11 Å. The search for forms had one round unless the method says two, and it can miss a lower one, above all in a glass. After one round, a harder search put some charge over 0.1 eV lower in r²SCAN in 18 of 70 random defects, by 0.55 eV on average (19% of those formation energies) and up to 1.3. After two, a third round did so in 8 of 50 others, by 0.47 eV on average (23% of those formation energies) and up to 1.0. A state with fewer than two unpaired electrons had our DFT code's light search for lower electronic states, and its standard one lowered none of 180 such states. In 139 defects, VASP's r²SCAN levels on the same structures differed by 0.02 eV on average (0.8% of the first layer's HSE06 gap).", "notes": ["In HSE06 these atoms have left their sites in the clean stack, by up to 1.6 Å: in charge −1, In103. The energies and levels of such a charge include that rearrangement.", "In charge 0 the atoms ended in different forms in HSE06 and r²SCAN, so part of their difference is one of structure.", "In HSE06's charge 0 the H is no atom or hydride, but still a proton on an anion, and each electron beyond charge +1 lies on the stack's own atoms beside it.", "In a cell of twice the area, charge −1 relaxed to other bonds, which is part of its change there.", "In a cell of twice the area, charge 0 didn't stay at the defect or gave no result, so it may be bound only by the small cell.", "The defect may have further levels in its own layer's wider gap, since a charge whose orbital lies in the bands of In₀.₅Ga₀.₅As can't be kept on it here.", "At a level outside the gap of In₀.₅Ga₀.₅As, one of the two charges would in time give its carrier to those bands. It stays at the defect here, since this thin cell's gap is wider or its own atoms hold it."], "conventions": "Edges, levels and orbitals count from each functional's own valence edge of In₀.₅Ga₀.₅As, where that layer comes nearest to the defect. A formation energy has the Fermi level there, and exchanges atoms with H₂ molecules. Atoms keep their numbers in the clean stack. The near atoms' places count from the defect's centre, with z across the layers. Each is at its periodic image nearest that, so a bond may cross the cell's edge. An IAO charge is an atom's charge in our DFT code's intrinsic atomic orbitals. A distortion includes any shift of whole layers against each other, which so small a cell can exaggerate.", "band_edges_eV": {"HSE06": {"In₀.₅Ga₀.₅As": {"valence": 0.0, "conduction": 0.52}, "amorphous Al₂O₃": {"valence": -2.34, "conduction": 3.09}}, "r²SCAN": {"In₀.₅Ga₀.₅As": {"valence": 0.0, "conduction": 0.19}, "amorphous Al₂O₃": {"valence": -1.72, "conduction": 2.65}}, "G₀W₀ from HSE06, in the bulk crystal, on HSE06's scale, with no like correction to the defect's levels": {"known_error": "G₀W₀'s edges aren't shown to be better than the hybrids'. It has no vertex terms or vibrations, its gap of Si is 1.41 eV, or 26% over the 1.12 measured at room temperature, and a start from r²SCAN made seven crystals' gaps 6 to 15% narrower.", "In₀.₅Ga₀.₅As": {"valence": -0.53, "conduction": 0.14}}}, "lowest held charges as the Fermi level rises through the gap of In₀.₅Ga₀.₅As": {"HSE06": ["+1"], "r²SCAN": ["+1"]}, "U = E(q+1) + E(q−1) − 2E(q), in eV, by q": {"0, with carriers in a trap beside the site": {"HSE06": -0.69, "r²SCAN": -0.62}}, "charge_states": [{"charge": "+1", "formation_energy_eV": {"r²SCAN": -0.43}, "in_HSE06": {"net_spin_moment_mu_B": 0, "atoms": [{"atom": "H263", "bonds_angstrom": {"O162": 0.973}, "iao_charge": 0.38}, {"atom": "As96", "bonds_angstrom": {"Ga104": 2.452, "Ga88": 2.5, "In83": 2.625}, "bond_angles_degrees": [97.6, 99.5, 99.5], "iao_charge": -0.28, "iao_charge_in_the_clean_stack": -0.18}, {"atom": "In99", "bonds_angstrom": {"O105": 2.045, "O111": 2.094, "O137": 2.201, "As89": 2.504}, "bond_angles_degrees": [84.8, 86.0, 109.4, 110.6, 119.0, 130.9], "iao_charge": 1.01, "iao_charge_in_the_clean_stack": 0.95}, {"atom": "O184", "bonds_angstrom": {"Al202": 1.721, "Al207": 1.739}, "bond_angles_degrees": [121.0], "iao_charge": -0.93, "iao_charge_in_the_clean_stack": -0.9}, {"atom": "O162", "bonds_angstrom": {"H263": 0.973, "Al143": 1.832, "Al246": 2.078}, "bond_angles_degrees": [102.1, 116.4, 141.0], "iao_charge": -0.75, "iao_charge_in_the_clean_stack": -0.91}, {"atom": "Al207", "bonds_angstrom": {"O184": 1.739, "O141": 1.766, "O209": 1.772, "O136": 1.772}, "bond_angles_degrees": [85.5, 104.4, 105.3, 107.2, 113.4, 139.2], "iao_charge": 1.34, "iao_charge_in_the_clean_stack": 1.33}], "new_bonds_angstrom": {"In99–O137": 2.2, "O162–H263": 0.97}, "broken_bonds_angstrom": {"As96–In99": 3.71, "In99–O184": 2.99, "O162–Al207": 2.4}, "largest_move_of_a_host_atom_angstrom": {"within 5 Å": 1.05, "beyond": 0.36}, "included_correction_for_periodic_images_eV": 0.06, "near_atoms_angstrom": {"H263": [0.1, -0.05, 0.03], "O162": [0.44, 0.69, 0.56], "Al143": [2.21, 0.26, 0.74], "O184": [0.89, -1.49, 1.76], "As96": [-0.69, -1.19, -2.15], "Al246": [-0.97, 2.05, 1.25], "O105": [2.4, -0.72, -0.69], "Al207": [-0.01, -0.32, 2.69], "Ga104": [-2.35, 0.47, -1.45], "O116": [-2.36, 1.53, 0.25], "O209": [-1.35, 0.82, 2.47], "O109": [0.61, 3.0, 1.18], "In99": [2.28, -2.75, -0.56], "O106": [-3.73, -0.47, -0.52], "O141": [1.2, 0.58, 3.6], "In97": [1.19, 3.57, -0.79], "O112": [3.58, 1.39, 0.22], "In83": [0.66, 0.34, -3.8], "O136": [-1.14, -1.22, 3.72], "Al202": [1.25, -3.05, 2.41], "O111": [1.53, -3.99, 0.96], "O137": [4.08, -2.63, 0.7], "Ga88": [-2.05, -2.48, -3.79], "As89": [2.72, -4.13, -2.6]}}, "change of HSE06's formation energy in a cell of twice the area, eV": 0.03, "higher_forms_without_the_electronic_search": {"HSE06": [{"eV_higher": 0.13, "net_spin_moment_mu_B": 0, "new_bonds_angstrom": {"In99–O137": 2.17, "O184–H263": 0.96}, "broken_bonds_angstrom": {"As96–In99": 3.7, "In99–O184": 3.14}}], "r²SCAN": [{"eV_higher": 0.15, "net_spin_moment_mu_B": 0, "new_bonds_angstrom": {"In99–O137": 2.18, "O184–H263": 0.97}, "broken_bonds_angstrom": {"As96–In99": 3.67, "In99–O184": 3.14}}, {"eV_higher": 0.62, "net_spin_moment_mu_B": 0, "new_bonds_angstrom": {"O111–H263": 0.98}, "broken_bonds_angstrom": {"In99–O111": 2.56}}, {"eV_higher": 0.71, "net_spin_moment_mu_B": 0, "new_bonds_angstrom": {"O136–H263": 0.97, "Al181–O204": 1.93}, "broken_bonds_angstrom": {"O204–Al208": 2.59}}]}}, {"charge": "0", "calculated": "with carriers in a trap beside the site", "formation_energy_eV": {"r²SCAN": 0.72}, "in_HSE06": {"net_spin_moment_mu_B": 1, "atoms": [{"atom": "H263", "bonds_angstrom": {"O162": 0.97}, "iao_charge": 0.38}, {"atom": "In99", "bonds_angstrom": {"O105": 2.171, "O111": 2.211, "As89": 2.6, "As96": 2.872}, "bond_angles_degrees": [85.1, 97.6, 101.7, 109.9, 112.1, 143.5], "iao_charge": 0.65, "iao_charge_in_the_clean_stack": 0.95}, {"atom": "O184", "bonds_angstrom": {"Al202": 1.749, "Al207": 1.751, "Al143": 2.132}, "bond_angles_degrees": [96.4, 121.3, 130.3], "iao_charge": -0.9, "iao_charge_in_the_clean_stack": -0.9}, {"atom": "O162", "bonds_angstrom": {"H263": 0.97, "Al143": 1.873, "Al246": 2.042}, "bond_angles_degrees": [100.7, 113.9, 144.0], "iao_charge": -0.75, "iao_charge_in_the_clean_stack": -0.91}, {"atom": "Al207", "bonds_angstrom": {"O184": 1.751, "O141": 1.761, "O209": 1.764, "O136": 1.766}, "bond_angles_degrees": [86.3, 103.1, 105.5, 108.0, 114.2, 139.0], "iao_charge": 1.35, "iao_charge_in_the_clean_stack": 1.33}], "new_bonds_angstrom": {"Al143–O184": 2.13, "O162–H263": 0.97}, "broken_bonds_angstrom": {"In99–O184": 2.92, "O162–Al207": 2.41}, "largest_move_of_a_host_atom_angstrom": {"within 5 Å": 0.45, "beyond": 0.24}, "hirshfeld_spins": {"In99": 0.29, "As89": 0.09, "As96": 0.08, "Ga104": 0.06}, "hyperfine_couplings_MHz": [{"atom": "In99", "isotope": "In-115", "isotropic": 5453.0, "principal_values": [5404.7, 5411.8, 5542.4]}, {"atom": "As96", "isotope": "As-75", "isotropic": 1030.8, "principal_values": [1007.3, 1031.6, 1053.4]}, {"atom": "Ga104", "isotope": "Ga-69", "isotropic": 483.1, "principal_values": [470.9, 473.9, 504.6]}, {"atom": "As89", "isotope": "As-75", "isotropic": 425.6, "principal_values": [399.0, 404.2, 473.7]}], "localised_orbitals": [{"eV": 1.16, "spin": "up", "filling": 1.0, "share_on_the_near_atoms": 0.45, "largest_shares": {"In99": 0.24, "As96": 0.1, "As89": 0.08, "Ga104": 0.06}}], "included_correction_for_periodic_images_eV": -0.02, "near_atoms_angstrom": {"H263": [0.0, 0.0, 0.0], "O162": [0.39, 0.7, 0.55], "Al143": [2.12, 0.04, 0.78], "O184": [0.91, -1.42, 1.75], "O105": [2.31, -0.85, -0.7], "Al246": [-0.97, 2.06, 1.24], "As96": [-0.77, -1.12, -2.22], "Al207": [-0.03, -0.29, 2.71], "O116": [-2.39, 1.54, 0.26], "Ga104": [-2.43, 0.54, -1.45], "O209": [-1.36, 0.85, 2.49], "In99": [1.19, -2.71, -0.86], "O109": [0.6, 3.01, 1.17], "O112": [3.51, 1.27, 0.25], "O106": [-3.75, -0.46, -0.52], "In97": [1.23, 3.55, -0.78], "O141": [1.2, 0.59, 3.61], "Al202": [1.32, -3.01, 2.37], "O136": [-1.14, -1.22, 3.71], "O111": [1.54, -3.95, 0.94], "As89": [2.67, -4.07, -2.51]}}, "higher_forms_without_the_electronic_search": {"r²SCAN": [{"eV_higher": 0.06, "net_spin_moment_mu_B": 1, "new_bonds_angstrom": {"Al143–O184": 2.13, "O162–H263": 0.97}, "broken_bonds_angstrom": {"In99–O184": 2.94, "O162–Al207": 2.55}}, {"eV_higher": 0.29, "net_spin_moment_mu_B": 1, "new_bonds_angstrom": {"O184–H263": 0.97}, "broken_bonds_angstrom": {"In99–O184": 2.97}}]}}, {"charge": "−1", "formation_energy_eV": {"r²SCAN": 1.24}, "in_HSE06": {"net_spin_moment_mu_B": 0, "atoms": [{"atom": "H263", "bonds_angstrom": {"In103": 1.729}, "iao_charge": -0.15}, {"atom": "As92", "bonds_angstrom": {"Ga100": 2.439, "Ga84": 2.464, "In87": 2.604}, "bond_angles_degrees": [97.8, 98.6, 98.6], "iao_charge": -0.22, "iao_charge_in_the_clean_stack": -0.18}, {"atom": "In103", "bonds_angstrom": {"H263": 1.729, "O106": 2.095, "O115": 2.134, "As93": 2.587}, "bond_angles_degrees": [90.5, 100.9, 106.2, 112.8, 119.7, 121.2], "iao_charge": 0.72, "iao_charge_in_the_clean_stack": 0.8}, {"atom": "As96", "bonds_angstrom": {"Ga104": 2.465, "Ga88": 2.488, "In83": 2.62}, "bond_angles_degrees": [97.4, 100.2, 100.3], "iao_charge": -0.23, "iao_charge_in_the_clean_stack": -0.18}, {"atom": "In99", "bonds_angstrom": {"O105": 2.03, "O111": 2.087, "O137": 2.215, "As89": 2.503}, "bond_angles_degrees": [84.5, 88.4, 110.7, 111.9, 120.0, 127.5], "iao_charge": 1.01, "iao_charge_in_the_clean_stack": 0.95}, {"atom": "O184", "bonds_angstrom": {"Al202": 1.705, "Al207": 1.801, "Al143": 2.105}, "bond_angles_degrees": [86.8, 126.6, 139.7], "iao_charge": -0.92, "iao_charge_in_the_clean_stack": -0.9}], "new_bonds_angstrom": {"In99–O137": 2.22, "In103–H263": 1.73, "Al143–O184": 2.11}, "broken_bonds_angstrom": {"As92–In103": 3.98, "As96–In99": 3.74, "In99–O184": 3.01}, "largest_move_of_a_host_atom_angstrom": {"within 5 Å": 1.61, "beyond": 0.41}, "included_correction_for_periodic_images_eV": 0.0, "near_atoms_angstrom": {"O162": [0.37, 0.71, 0.96], "Al143": [2.01, 0.09, 0.81], "O184": [0.99, -1.48, 1.78], "O105": [2.3, -0.75, -0.69], "Al246": [-0.9, 2.02, 1.23], "Al207": [-0.04, -0.21, 2.53], "As96": [-0.68, -1.2, -2.16], "Ga104": [-2.34, 0.46, -1.42], "O116": [-2.35, 1.52, 0.25], "O209": [-1.46, 1.0, 2.6], "O109": [0.58, 3.14, 1.07], "H263": [-1.99, -2.64, 0.83], "In99": [2.32, -2.78, -0.59], "O112": [3.51, 1.34, 0.23], "O106": [-3.72, -0.5, -0.52], "In97": [1.29, 3.53, -0.83], "O141": [1.18, 0.53, 3.65], "In83": [0.65, 0.35, -3.8], "Ga100": [3.68, 0.37, -1.43], "Al202": [1.29, -3.04, 2.39], "In103": [-3.29, -2.54, -0.3], "O111": [1.58, -3.98, 0.95], "O137": [4.12, -2.63, 0.69], "Ga88": [-2.05, -2.5, -3.79], "As89": [2.74, -4.13, -2.65], "O115": [-4.97, -2.77, 0.99], "As93": [-3.35, -4.14, -2.33], "As92": [5.34, -1.21, -2.24], "Ga84": [3.97, -2.35, -3.95], "In87": [-5.2, 0.38, -3.84]}}, "change of HSE06's formation energy in a cell of twice the area, eV": 0.07, "higher_forms_without_the_electronic_search": {"HSE06": [{"eV_higher": 0.03, "net_spin_moment_mu_B": 0, "new_bonds_angstrom": {"In99–H263": 1.72, "Al143–O184": 1.97}, "broken_bonds_angstrom": {"In99–O184": 2.8}}], "r²SCAN": [{"eV_higher": 0.14, "net_spin_moment_mu_B": 0, "new_bonds_angstrom": {"In99–H263": 1.73, "Al143–O184": 2.01}, "broken_bonds_angstrom": {"In99–O184": 2.75}}, {"eV_higher": 0.22, "net_spin_moment_mu_B": 0, "new_bonds_angstrom": {"In99–O137": 2.24, "H114–H263": 0.75, "Al143–O184": 2.13}, "broken_bonds_angstrom": {"As96–In99": 3.64, "In99–O184": 2.96, "Ga102–H114": 2.94}}, {"eV_higher": 0.56, "net_spin_moment_mu_B": 0, "new_bonds_angstrom": {"Ga104–H263": 1.57, "Al143–O184": 2.01}, "broken_bonds_angstrom": {"As95–Ga104": 3.48, "In99–O184": 2.92}}, {"eV_higher": 0.59, "net_spin_moment_mu_B": 0, "new_bonds_angstrom": {"In99–O137": 2.24, "H114–H263": 0.74, "Al143–O184": 2.09}, "broken_bonds_angstrom": {"As96–In99": 3.63, "In99–O184": 3.0, "Ga102–H114": 4.68}}, {"eV_higher": 0.97, "net_spin_moment_mu_B": 0, "new_bonds_angstrom": {"O184–H263": 1.0}, "broken_bonds_angstrom": {"In99–O184": 2.97}}, {"eV_higher": 1.34, "net_spin_moment_mu_B": 0, "new_bonds_angstrom": {"Al143–O184": 1.99, "Al207–H263": 1.67}}, {"eV_higher": 1.68, "net_spin_moment_mu_B": 0, "new_bonds_angstrom": {"In99–H263": 1.83, "In103–O137": 2.35, "O191–Al244": 2.28, "Al234–H263": 1.67}, "broken_bonds_angstrom": {"Al154–O191": 2.62}}]}}], "agreement_of_the_functionals": {"formation_energies_of_one_sign": "3 of 3"}, "run_times": ["r²SCAN relaxation in our DFT code, 36 runs (262 to 263 atoms): 176 to 1,065 s each on 16 vCPUs (AMD EPYC, AMD EPYC 9755, Intel Xeon, Intel Xeon 6975P-C, Intel Xeon Platinum 8488C).", "search of the defect's forms with the learned potential PET-MAD, 2 runs (263 atoms): 480 to 490 s each on 16 vCPUs (AMD EPYC).", "r²SCAN single point with a search for lower states in our DFT code, 4 runs (262 to 263 atoms): 114 to 593 s each on 32 vCPUs (AMD EPYC, Intel Xeon).", "r²SCAN rough single points on the proposed forms in our DFT code, 8 runs (263 atoms): 198 to 471 s each on 16 vCPUs (AMD EPYC 9755, Intel Xeon).", "relaxations with a learned potential, and not DFT, 5 runs (263 atoms): 7 to 24 s each on one shared H100.", "HSE06 relaxation in our DFT code (262 atoms): 330 s on 32 vCPUs (AMD EPYC).", "HSE06 single point with a search for lower states in our DFT code (262 atoms): 55 s on one H200.", "HSE06 relaxation in our DFT code, 10 runs (263 to 525 atoms): 22 to 200 s each on one H100.", "HSE06 single point with a search for lower states in our DFT code, 4 runs (263 atoms): 54 to 77 s each on one H100.", "HISS single point with a search for lower states in our DFT code, 4 runs (262 to 263 atoms): 69 to 91 s each on one H100.", "TASK single point with a search for lower states in our DFT code, 3 runs (263 atoms): 16 to 19 s each on one H100.", "TASK single point with a search for lower states in our DFT code (262 atoms): 143 s on 32 vCPUs (AMD EPYC).", "r²SCAN relaxation in our DFT code (262 atoms): 18 s on one H100.", "HSE06 relaxation in our DFT code (524 atoms): 81 s on one H200."]}